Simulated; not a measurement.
{"formula": "Ni3InN", "space_group": "Pm-3m", "property": "Seebeck coefficient against doping and temperature", "of": {"carriers": "electrons"}, "method": {"name": "Boltzmann equation at a constant relaxation time, on HSE06's bands with spin–orbit coupling, as our own script fitted them to its levels and r²SCAN's", "program": "The DFT code and BoltzTraP2 26.3.1", "known_error": "In our tests on five undoped semimetals at 300 K, it had the wrong sign in two, and missed the measured coefficients by 8 to 79 μV/K, while it gave another, Fe₂VAl, a false gap of about 1 eV. In later tests with the DFT code on ScAs and WSi₂, whose bands overlap by over 1 eV, it had the right signs, and missed their small coefficients by up to 7 μV/K. Our only test on a doped crystal whose bands overlap by over 0.1 eV in r²SCAN was Cu₃SbSe₄, which is really a semiconductor, and there it missed measured coefficients by up to 370 μV/K."}, "notes": ["BoltzTraP2 interpolated the bands from 674 k-points that symmetry leaves distinct, and misses further points near the edges by about 2 meV.", "Each mass is that of one parabolic band with as many electrons and the same conductivity or Seebeck coefficient. Those are of the electrons alone, and count the undoped crystal's own among them.", "While one sign of carrier conducts, the coefficient depends on how the relaxation time changes with energy, and not on its length. The second set of values has scattering in proportion to the density of states, which in doped crystals missed measurements by more, nearly always falling short, and sometimes had the wrong sign. Among undoped semimetals it had the measured sign in CoSi, NbP, NbAs, TaAs and ScAs, but on r²SCAN's bands not in Fe₂VAl.", "Doping only moves the Fermi level in the static crystal's bands, which is crude at 10²¹ per cm³. Phonon drag and polarons are left out, and whether the crystal can be so doped or so heated isn't calculated."], "caution": "Some of these results are doubtful; see the notes after them.", "values": {"net_doping_per_cm3": [1e+18, 1e+19, 1e+20, 1e+21], "seebeck_coefficient_microvolt_per_K": {"300 K": [8, 8, 8, 7], "600 K": [15, 15, 15, 12], "900 K": [20, 20, 20, 17]}, "seebeck_coefficient_with_scattering_by_density_of_states_microvolt_per_K": {"300 K": [-2, -2, -2, -2], "600 K": [-4, -4, -4, -5], "900 K": [-8, -8, -8, -7]}, "conductivity_over_relaxation_time_1e18_per_ohm_m_s": {"300 K": [300, 300, 300, 280], "600 K": [300, 300, 300, 280], "900 K": [300, 300, 300, 290]}, "undoped_seebeck_coefficient_microvolt_per_K": {"300 K": 8, "600 K": 15, "900 K": 20}, "undoped_seebeck_coefficient_with_scattering_by_density_of_states_microvolt_per_K": {"300 K": -2, "600 K": -4, "900 K": -8}, "undoped_conductivity_over_relaxation_time_1e18_per_ohm_m_s": {"300 K": 300, "600 K": 300, "900 K": 300}, "undoped_carriers_of_each_sign_per_cm3": {"300 K": 2e+21, "600 K": 2.1e+21, "900 K": 2.2e+21}, "fermi_level_above_the_conduction_band_bottom_eV": {"300 K": [0.49, 0.49, 0.5, 0.56], "600 K": [0.5, 0.5, 0.5, 0.57], "900 K": [0.51, 0.51, 0.51, 0.57]}, "conductivity_mass_in_electron_masses": {"300 K": [0.46, 0.46, 0.46, 0.48], "600 K": [0.46, 0.46, 0.47, 0.49], "900 K": [0.48, 0.48, 0.48, 0.5]}, "seebeck_mass_in_electron_masses": {"300 K": [0.83, 0.84, 0.84, 0.8], "600 K": [0.81, 0.81, 0.81, 0.81], "900 K": [0.82, 0.82, 0.83, 0.84]}, "overlap_of_these_bands_eV": 0.98}, "structure": {"cell": {"a": 3.837}, "sites": [["Ni", "3c", 0, 0.5, 0.5], ["In", "1a", 0, 0, 0], ["N", "1b", 0.5, 0.5, 0.5]], "relaxed_in": "r²SCAN", "starting_structure": "a calculated one from the Materials Project"}, "ground_state": {"method": "r²SCAN", "program": "dft", "energy_above_hull_meV_per_atom": 0, "magnetic_order": "none"}, "notes_on_the_results": {"notes": ["The bands are r²SCAN's, corrected by a fit to HSE06's own levels at 59 k-points. Near the edges the fit misses a point that is left out of it by about 18 meV, on average.", "The bands have an overlap of 0.98 eV, against an overlap of 0.52 eV in r²SCAN with spin–orbit coupling. A narrow gap or an overlap can change much with the method, and these results with it.", "Within 0.3 eV of their bottom, the conduction bands have minima at a point near k = (0.5, 0.42, 0) (3 valleys). Here k is in the reciprocal axes of the conventional cell. Valleys with a barrier of under 15 meV between them count as one.", "If the real crystal has a gap, even HSE06 may leave it too narrow or closed, since the structure was relaxed without one, which can move the bonds that set it.", "The undoped crystal's own electrons and holes change the coefficient by 10 μV/K or more up to 10²¹ per cm³ at 300 K, up to 10²¹ at 600 K and up to 10²¹ at 900 K, and the second set's often at heavier doping and lower temperature too. Those values, of which some even have their sign reversed, hang on the overlap, and on giving electrons and holes the same relaxation time.", "The undoped values hang on the overlap, and the coefficient above all on the assumption that electrons and holes have the same relaxation time. At 300, 600 and 900 K the two sets disagree even in its sign, so the bands alone don't settle it.", "No doping that was calculated gives the coefficient the carriers' own sign, so they have no power factor."]}, "run_times": {"this_property": ["r²SCAN+SOC single point with band energies, 4 runs (5 atoms, 11×11×11 k-mesh): from 12 s (bands at 12 k-points) to 16 s (bands at 30 k-points) on 4 vCPUs (AMD EPYC), summing to 57 s.", "r²SCAN+SOC single point with band energies, 5 runs (5 atoms, 11×11×11 k-mesh): from 9 s (bands at 90 k-points) to 14 s (bands at 170 k-points) on 16 vCPUs (AMD EPYC), summing to 59 s.", "Gaussian-process model of a hybrid's correction to the bands, 4 runs: 2 to 3 s each on 4 vCPUs (AMD EPYC), summing to 9 s.", "HSE06+SOC single point with band energies, 3 runs (5 atoms, 5×5×5 k-mesh, light settings): from 4.1 min (bands at 15 k-points) to 6.6 min (bands at 19 k-points) on 16 vCPUs (AMD EPYC), summing to 16 min.", "BoltzTraP2, band interpolation and Boltzmann transport (5 atoms, 7 bands, 674 irreducible k-points): 42 s on 4 vCPUs (AMD EPYC).", "BoltzTraP2, band interpolation and search for valleys (5 atoms, 7 bands, 674 irreducible k-points): 36 s on 4 vCPUs (AMD EPYC).", "Together these used 4.6 vCPU-hours."]}}